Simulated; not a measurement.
{"formula": "K3AgPu2Se6", "space_group": "C2/m", "property": "altermagnetism and spin splitting", "method": {"name": "r²SCAN+rVV10", "program": "dft", "known_error": "Its classing of a given order agreed with a second analysis for all 137 antiferromagnets in our tests, so it is as sure as the calculated order and structure."}, "notes": ["These values belong to the calculated collinear order, which may well not be the real one, and another order would have others.", "The values leave out spin–orbit coupling.", "The remaining notes are on the crystal's structure and ground state.", "A partly filled 5f shell has several states in r²SCAN, and a calculation can end in one that is up to 0.1 eV per atom above the lowest, with another gap and another ranking of the magnetic orders.", "The moments on plutonium are the spins alone, without the orbital moment, which opposes the spin and is usually as large or larger. The real moments on plutonium, and their order, may be quite different, or they may vanish. With five 5f electrons plutonium's real moment is about 1 μB at most, and with six it is zero, so a larger spin here doesn't mean a larger real moment.", "r²SCAN puts the filled 5f levels of plutonium too high and the empty ones too low, so the real gap may be much wider than r²SCAN's.", "r²SCAN+rVV10 can choose the wrong magnetic order, or give one to a crystal that really has none."], "caution": "The crystal's structure or ground state is in some doubt; see the notes after the results.", "structure": {"cell": {"a": 7.291, "b": 12.447, "c": 7.868, "beta": 107.22}, "sites": [["K", "2a", 0, 0, 0], ["K", "4g", 0, 0.3412, 0], ["Ag", "2d", 0, 0.5, 0.5], ["Pu", "4h", 0, 0.1679, 0.5], ["Se", "4i", 0.2241, 0, 0.7024], ["Se", "8j", 0.2436, 0.3265, 0.7095]], "relaxed_in": "r²SCAN+rVV10", "starting_structure": "a calculated one from the Alexandria database"}, "values": {"is_altermagnet": false, "largest_spin_moment_within_a_sphere_μB": 4.2}, "ground_state": {"method": "r²SCAN+rVV10", "program": "dft", "energy_above_hull_meV_per_atom": 50, "magnetic_order": "antiferromagnetic"}, "notes_on_the_results": {"notes": ["In the calculated order, spins are opposed in 2/3 of the Pu–Pu pairs at 4.18 Å. The real crystal's pattern can be another.", "It isn't an altermagnet, since a translation takes one spin's atoms to the other's, which makes the two spins' bands the same at every k-point. None of the orders that were searched is one.", "The remaining notes are on the crystal's structure and ground state.", "The ground state's band edges weren't searched for again with spin–orbit coupling, so its gap with that may be too wide."]}}